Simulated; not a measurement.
{"formula": "BaZr(BO3)2", "space_group": "R-3", "property": "point defect", "of": {"defect": "Zr vacancy"}, "method": {"name": "HSE06 supercell at one k-point, with the atoms held where r²SCAN left them after a search in PBEsol, and corrected for its size", "program": "VASP 6.6.1, with our DFT code for the band gap and the permittivities, and pydefect 0.10.1 for the correction", "known_error": "This sort of defect wasn't checked systematically, but donors' levels deeper than 0.1 eV were 0.3 eV from measured ones on average, and anion vacancies' 0.5 eV; it binds localised holes less deeply than our study in r²SCAN, by up to 2 eV in the widest gaps."}, "notes": ["Charges from +4 to −4 were calculated, in a supercell of 60 atoms whose images lie 9.7 Å apart. There, at one mean-value k-point, away from Γ, VASP relaxed 33 defect structures with PBEsol, and then, with r²SCAN, the best at each charge that the defect held. A relaxation stops, often at its first step in the second functional, once it is predicted to gain under 4 meV more in the first or 8 meV in the second, and that gain is counted. One that runs out of steps may have up to 50 meV left. The size correction (after Kumagai and Oba) uses a static permittivity of 13.1 to 14.2 by axis.", "Only the nearest neighbours are listed, so longer bonds may be left out.", "The remaining notes are on the crystal's structure and ground state.", "The gap in r²SCAN is typically 20 to 30% too narrow, by our tests."], "caution": "Some of these results are doubtful; see the notes after them.", "structure": {"cell": {"a": 5.182, "c": 16.957}, "sites": [["Ba", "3a", 0, 0, 0], ["Zr", "3b", 0, 0, 0.5], ["B", "6c", 0, 0, 0.2384], ["O", "18f", 0.0345, 0.4619, 0.9066]], "relaxed_in": "r²SCAN", "starting_structure": "a calculated one from the Alexandria database"}, "values": {"host_band_gap_eV": 6.05, "stable_charges": null, "transition_levels": [{"charges": "+3/0", "above_valence_band_eV": null, "below_conduction_band_eV": null}, {"charges": "0/-2", "above_valence_band_eV": 2.05, "below_conduction_band_eV": 4.01}, {"charges": "-2/-4", "above_valence_band_eV": 2.42, "below_conduction_band_eV": 3.64}]}, "ground_state": {"method": "r²SCAN", "program": "our DFT code", "energy_above_hull_meV_per_atom": 0, "magnetic_order": "none"}, "notes_on_the_results": {"notes": ["VASP then ran HSE06 on seven of the defect's structures and on the perfect cell, with the atoms held. Those are the states that were stable in r²SCAN or might become so, and the hybrid hasn't tested any other charge. The valence-band top is the perfect cell's highest level, moved by r²SCAN's step from its k-point to the true top, and the gap of 6.1 eV is HSE06's by our DFT code.", "The study in r²SCAN has these doubts. The closed shell at a charge of +2 came out unstable beside a stable open one, from whose structure it wasn't started. So a lower form or spin of it may have been missed, and its energy and levels aren't settled. There is only a bound on the energy at a charge of +1, so the levels on either side aren't settled. By this method a hole also traps itself in the perfect crystal, by 0.74 eV, so no more than the rest of its depth binds it to the defect. The hybrid ran only on its structures, so a level beside a charge of +2 isn't settled here either.", "As the Fermi level rises through the gap, the defect's charge seems to go from +3 to 0, then −2, then −4. (+3/0) isn't settled: at a charge of +1, its electron might trap itself in so polar a crystal, and no distortion that would trap it was calculated. The charge of 0 may not be stable at all, since the state at a charge of +1 may lie lower. (0/−2) lies 2.05 eV above the valence-band top and 4.01 eV below the conduction-band bottom. It takes more than one electron at once (negative U), and there the charge −1 lies 0.58 eV higher. (−2/−4) lies 2.42 eV above the valence-band top and 3.64 eV below the conduction-band bottom. It takes more than one electron at once (negative U), and there the charge −3 lies 0.48 eV higher.", "Counting from the valence-band top, the study from r²SCAN's energies, in the same gap, has (+3/0) unsettled at 0.17 eV; (0/−2) at 1.98 eV; (−2/−3) unsettled at 2.04 eV; (−3/−4) at 2.67 eV. That study's energy at a charge of −3 isn't plain r²SCAN's, whose self-interaction tends to spread a carrier. The trapped hole's energy is taken from its orbital, as calculated in the same structure without that carrier. Not all of that study's levels are settled.", "At a charge of −4, its 6 nearest O (at first 2.09 Å away) move about 0.5 Å outwards. At a charge of −2, one O atom nearby moves 1.6 Å, and then has 1 B at 1.42 Å and 1 O at 1.48 Å, while 3 other O atoms move 0.8 to 1.1 Å. At a charge of 0, one O atom nearby moves 1.9 Å, and then has 1 B at 1.43 Å and 1 O at 1.47 Å, while 2 other O atoms move 1.4 to 1.5 Å, and 4 atoms have between them formed 2 O–O bonds of 1.47 Å. At a charge of +3, with one unpaired electron and 67% of the atoms' spin on one O, one O atom nearby moves 1.5 Å towards the site, and then has 2 O at 1.42 to 1.49 Å, while 2 other O atoms move 1.1 to 1.4 Å, and 4 atoms have between them formed 3 O–O bonds of 1.42 to 1.49 Å.", "At a charge of +3, HSE06 leaves a force of 2.1 eV/Å, net of any in the perfect cell, on an atom, so that state might gain up to some tenths of an eV by relaxing. With self-interaction taken out, the study in r²SCAN traps a hole 2.67 eV from the valence-band top, at a charge of −3. Methods can differ by half an eV or more on such a carrier, even on one structure.", "At a charge of 0 and −2 at least one starting structure didn't settle, or rearranged the whole cell, and is left out. At a charge of −2 or above, the vacancy's holes can bond the anions around it in many ways. So further starting structures brought those anions together, or moved one towards the empty site. The most promising new structures, if any, were also relaxed in r²SCAN, and count where it finds them clearly lower. A still lower one isn't ruled out.", "These further numbers aren't settled. By HSE06's own states, at +3, +2, 0, −1, −2, −3 and −4, (+3/0) lies 0.05 eV above the valence-band top.", "HSE06 often makes so wide a gap too narrow, by a few tenths of an eV or, in the widest, by over 2 eV, so levels may lie further from one edge or both than is given, and one just inside the true gap may be missed.", "Another form of this crystal is 1 meV per atom lower, so this one may be unstable to a distortion that this supercell can't hold."]}, "run_times": {"this_property": ["Our DFT code, r²SCAN single point (10 atoms, 81 k-points): 5 s on 4 vCPUs (Intel Xeon).", "Our DFT code, HSE06 single point with band energies (10 atoms, 50 k-points, bands at 1 k-point): 13 s on 16 vCPUs (Intel Xeon).", "Our DFT code, r²SCAN single point with band energies (10 atoms, 196 k-points, bands at 4 k-points): 8 s on 4 vCPUs (Intel Xeon).", "Our DFT code, r²SCAN DFPT Γ-point phonons, permittivity and Born charges with their ground state (10 atoms, 81 k-points, further k-points of its own for the field's response): 11 s on 16 vCPUs (AMD EPYC).", "pydefect, finite-size charge corrections, 44 runs: 1 to 4 s each on 4 vCPUs, summing to 96 s.", "Its runs, timed or not, include those on the perfect crystal, and the semilocal search for the defect's structures."]}}